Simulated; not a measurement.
{"formula": "C26H24N2O4", "space_group": "P-1", "property": "Bader charges", "method": {"name": "r²SCAN+rVV10, with Bader's analysis of the density", "program": "our DFT code", "known_error": "In our tests on over 100 crystals, our DFT code's and VASP's mean charges of an element differed by 0.01 e in the median, and by about 0.3 e at most, in perchlorates, where our DFT code's match a calculation with all the electrons."}, "notes": ["Sites are numbered by element in the order of the structure's list, and are given only where an element's atoms differ by 0.05 e or more.", "A Bader charge is not an oxidation state: in a salt it's usually smaller, and in an alloy it also counts how the atoms share the space.", "Our own script averages the atoms' charges, and gives any maximum of the density on a bond between two like atoms of a non-metal or metalloid to those atoms.", "The remaining notes are on the crystal's structure and ground state.", "In a crystal of molecules, the gap in r²SCAN+rVV10 was typically 35 to 45% narrower than by G₀W₀ in our tests."], "structure": {"cell": {"a": 6.322, "b": 6.774, "c": 12.26, "alpha": 77.47, "beta": 81.33, "gamma": 80.06}, "sites": [["C", "2i", 0.0335, 0.0805, 0.3364], ["C", "2i", 0.0385, 0.2373, 0.3919], ["C", "2i", 0.1517, 0.6713, 0.5545], ["C", "2i", 0.1634, 0.9837, 0.667], ["C", "2i", 0.1708, 0.146, 0.7304], ["C", "2i", 0.1952, 0.5742, 0.8802], ["C", "2i", 0.1963, 0.7315, 0.9354], ["C", "2i", 0.347, 0.7375, 0.556], ["C", "2i", 0.3529, 0.8926, 0.6126], ["C", "2i", 0.3897, 0.972, 0.998], ["C", "2i", 0.3907, 0.8013, 0.9377], ["C", "2i", 0.4234, 0.2945, 0.117], ["C", "2i", 0.4373, 0.4532, 0.1693], ["H", "2i", 0.0482, 0.5153, 0.8758], ["H", "2i", 0.0477, 0.7999, 0.9777], ["H", "2i", 0.1476, 0.5496, 0.5106], ["H", "2i", 0.1804, 0.0055, 0.2958], ["H", "2i", 0.1911, 0.288, 0.3942], ["H", "2i", 0.2671, 0.2482, 0.119], ["H", "2i", 0.2868, 0.106, 0.9563], ["H", "2i", 0.2939, 0.534, 0.2099], ["H", "2i", 0.3069, 0.9294, 0.0832], ["H", "2i", 0.3606, 0.3192, 0.7651], ["H", "2i", 0.4939, 0.6703, 0.5116], ["H", "2i", 0.5037, 0.9455, 0.615], ["O", "2i", 0.013, 0.2157, 0.7894], ["O", "2i", 0.3624, 0.2044, 0.7183], ["N", "2i", 0.3754, 0.4823, 0.8291]], "relaxed_in": "r²SCAN+rVV10", "starting_structure": "a measured one from the Crystallography Open Database"}, "values": {"mean_charges_e": {"C": 0.19, "H": 0.11, "O": -1.25, "N": -1.35}, "charges_of_unlike_sites_e": {"C1": -0.03, "C2": -0.03, "C3": -0.03, "C4": -0.02, "C5": 1.67, "C6": 0.53, "C7": -0.02, "C8": -0.03, "C9": -0.03, "C10": 0.01, "C11": -0.01, "C12": -0.02, "C13": 0.53, "H1": 0.09, "H2": 0.07, "H3": 0.04, "H4": 0.08, "H5": 0.04, "H6": 0.06, "H7": 0.04, "H8": 0.11, "H9": 0.06, "H10": 0.63, "H11": 0.05, "H12": 0.08}, "mean_basin_volumes_Å3": {"C": 9.8, "H": 5.8, "O": 17.8, "N": 13.7}}, "ground_state": {"method": "r²SCAN+rVV10", "program": "our DFT code", "energy_above_hull_meV_per_atom": 166, "magnetic_order": "none"}, "notes_on_the_results": {"notes": ["The remaining notes are on the crystal's structure and ground state.", "Its volume ends 5% smaller than in the measured structure from which it began. The calculation leaves out thermal and zero-point expansion."]}, "run_times": {"this_property": ["Our DFT code, r²SCAN+rVV10 single point with Bader charges (56 atoms, 96 k-points): 56 s on 16 vCPUs (Intel Xeon)."]}}